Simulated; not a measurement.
{"formula": "KCaBO3", "space_group": "P6_3/mmc", "property": "electric field gradients and quadrupole couplings", "method": {"name": "r²SCAN", "program": "dft", "known_error": "In our tests on 74 crystals, 83 quadrupole couplings of various elements lay typically 10% from the measured ones, and within 25% four times in five, though small ones can be far off."}, "notes": ["The gradients are for atoms at rest. Vzz is the tensor's principal value of largest size. A coupling is the size of eQVzz/h, for the isotope's tabulated quadrupole moment Q (Stone, IAEA, INDC(NDS)-0833, 2021).", "The remaining notes are on the crystal's structure and ground state.", "The gap in r²SCAN is typically 20 to 30% too narrow, by our tests."], "structure": {"cell": {"a": 5.476, "c": 6.213}, "sites": [["K", "2c", "1/3", "2/3", 0.25], ["Ca", "2a", 0, 0, 0], ["B", "2d", "1/3", "2/3", 0.75], ["O", "6h", 0.8129, 0.6258, 0.25]], "relaxed_in": "r²SCAN", "starting_structure": "a calculated one from the Alexandria database"}, "values": {"sites": {"K": {"Vzz_1e21_V_per_m2": 5.91, "asymmetry": 0.0, "isotope": "39K", "quadrupole_coupling_size_MHz": 8.61, "highest_NQR_line_MHz": 4.31}, "Ca": {"Vzz_1e21_V_per_m2": -1.37, "asymmetry": 0.0, "isotope": "43Ca", "quadrupole_coupling_size_MHz": 1.35, "highest_NQR_line_MHz": 0.29}, "B": {"Vzz_1e21_V_per_m2": 2.71, "asymmetry": 0.0, "Vzz_axis": "along c", "isotope": "11B", "quadrupole_coupling_size_MHz": 2.66, "highest_NQR_line_MHz": 1.33}, "O": {"Vzz_1e21_V_per_m2": -7.04, "asymmetry": 0.52, "isotope": "17O", "quadrupole_coupling_size_MHz": 4.36, "highest_NQR_line_MHz": 1.25}}}, "ground_state": {"method": "r²SCAN", "program": "dft", "energy_above_hull_meV_per_atom": 0, "magnetic_order": "none"}, "notes_on_the_results": {"notes": ["By Löwdin's projections, B's p orbital along the axis of Vzz holds 0.58 electrons, and the two across it 0.65 each on average. These counts move charge from anions to cations, so they compare only between sites with like neighbours, and to about 0.03 electron. In our tests an imbalance of under 0.2 electron followed the gradient poorly."]}, "run_times": {"this_property": ["r²SCAN single point with electric field gradients (12 atoms, 294 k-points): 11 s on 4 vCPUs (Intel Xeon).", "r²SCAN single point (12 atoms, 294 k-points): 13 s on 4 vCPUs (Intel Xeon).", "Together these used 96 vCPU-seconds."]}}